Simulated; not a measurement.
{"formula": "MgZr3O", "space_group": "Cmcm", "property": "plasma frequency and Fermi velocity", "method": {"name": "r²SCAN", "program": "The DFT code and BoltzTraP2 26.3.1", "known_error": "In our tests on 28 metals, its plasma frequencies missed the measured ones by 13% in the median and were mostly too high, most of all in the magnets Fe and FeSn, at 1.7 and 2.6 times the measured."}, "notes": ["BoltzTraP2 interpolated the bands from 513 irreducible k-points. The sums over the Fermi surface are at 300 K, without spin–orbit coupling. The plasma frequency is Drude's, unscreened. All electrons are taken to have one mean free path λ, which isn't calculated. Correlations that make electrons heavier are left out."], "structure": {"cell": {"a": 3.322, "b": 11.809, "c": 9.435}, "sites": [["Mg", "4c", 0, 0.2521, 0.25], ["Zr", "4c", 0, 0.9759, 0.25], ["Zr", "8f", 0, 0.3755, 0.5249], ["O", "4a", 0, 0, 0]], "relaxed_in": "r²SCAN", "starting_structure": "a calculated one from the Alexandria database"}, "values": {"plasma_frequency_eV": 2.91, "rms_fermi_velocity_1e5_m_per_s": 3.28, "resistivity_times_mean_free_path_1e-16_ohm_m2": 19.8, "lowest_plasma_frequency_eV": 1.74, "highest_plasma_frequency_eV": 3.99, "resistivity_times_mean_free_path_along_best_axis_1e-16_ohm_m2": 11.3, "resistivity_times_mean_free_path_along_worst_axis_1e-16_ohm_m2": 51.6}, "ground_state": {"method": "r²SCAN", "program": "dft", "energy_above_hull_meV_per_atom": 85, "magnetic_order": "none"}, "notes_on_the_results": {"notes": ["The plasma frequency is 3.99 eV along a, 2.56 along c and 1.74 along b, with a root mean square of 2.91. On their own k-mesh, these sums have 0.56 states per eV and atom at the Fermi level.", "The resistivity times λ is 11.3 × 10⁻¹⁶ Ω m² along a, 22.6 along c and 51.6 along b, with a harmonic mean of 19.8."]}, "run_times": {"this_property": ["r²SCAN single point with band energies, 5 runs (10 atoms, 288 k-points): from 9 s (bands at 88 k-points) to 20 s (bands at 513 k-points) on 16 vCPUs (AMD EPYC), summing to 66 s.", "BoltzTraP2, band interpolation and Boltzmann transport, 3 runs (10 atoms, 8 bands): from 3 s (220 irreducible k-points) to 4 s (513 irreducible k-points) on 4 vCPUs (AMD EPYC), summing to 11 s.", "Together these used 18 vCPU-minutes."]}}